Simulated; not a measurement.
{"formula": "KFePd3O8", "space_group": "Cm", "property": "refractive index and optical absorption", "method": {"name": "r²SCAN by independent particles, moved to HSE06's gap, without excitons, local fields, phonons or spin–orbit coupling", "program": "dft", "known_error": "We have no test on magnets, and in our tests on 54 other crystals with direct gaps over 1.2 eV, it missed the refractive index measured below the gap by 3% on average."}, "notes": ["The onsets share the error of HSE06's gap. In our tests on 44 magnetic insulators of 3d metals, HSE06 missed the measured gap, mostly an edge of absorption, by 0.7 eV on average, and was usually too wide.", "The remaining notes are on the crystal's structure and ground state.", "r²SCAN can choose the wrong magnetic order, or give one to a crystal that really has none."], "caution": "Some of these results are doubtful; see the notes after them.", "values": {"refractive_index_at_long_wavelengths": 2.85, "electronic_permittivity": 8.11, "refractive_index_at_589_nm": 3.46, "refractive_index_at_589_nm_by_polarisation": {"at 23° from c": 3.27, "at 11° from b": 3.42, "at 64° from a": 3.67}, "birefringence_at_long_wavelengths": 0.193, "birefringence_at_589_nm": 0.401, "abbe_number": null, "onset_of_direct_absorption_at_1_per_μm_eV": 2.01, "onset_above_band_gap_eV": 0.01, "onset_of_direct_absorption_at_10_per_μm_eV": 2.23, "direct_absorption_at_589_nm_per_μm": 8.2, "efficiency_of_an_ideal_solar_cell_0.5_μm_thick_by_direct_absorption_percent": 22.5}, "structure": {"cell": {"a": 13.875, "b": 3.061, "c": 9.614, "beta": 131.64}, "sites": [["K", "2a", 0, 0, 0], ["Fe", "2a", 0.3352, 0, 0.1847], ["Pd", "2a", 0.1363, 0, 0.4648], ["Pd", "2a", 0.6585, 0, 0.8148], ["Pd", "2a", 0.851, 0, 0.5296], ["O", "2a", 0.0395, 0, 0.7425], ["O", "2a", 0.2837, 0, 0.9216], ["O", "2a", 0.3489, 0, 0.3963], ["O", "2a", 0.3359, 0, 0.6546], ["O", "2a", 0.6566, 0, 0.3469], ["O", "2a", 0.6105, 0, 0.5679], ["O", "2a", 0.7067, 0, 0.0604], ["O", "2a", 0.9489, 0, 0.2571]], "relaxed_in": "r²SCAN", "starting_structure": "a guess, made by putting other elements into another crystal's structure, and relaxing or resizing it with learned potentials"}, "ground_state": {"method": "r²SCAN", "program": "dft", "energy_above_hull_meV_per_atom": 0, "magnetic_order": "antiferromagnetic"}, "notes_on_the_results": {"notes": ["Every transition is moved up by 1.32 eV, which makes the least direct gap 2.01 eV, as in HSE06. That is also its band gap, to within 0.02 eV.", "The transition across r²SCAN's least direct gap is weak: its Kane energy 2|p|²/m is 0.02 eV, as a mean over polarisations. No transition at that point up to 3.0 eV higher has a mean Kane energy of 1 eV.", "The polarisations' onsets lie close together: their spread, from where one reaches 1 per μm to where all do, is 0.03 eV.", "Up to 9 eV, the mean ε₂, smoothed by 0.1 eV, has a peak of 11 at 4.9 eV.", "Light of 589 nm lies above the direct gap, so the index there is the real part of a complex one, which we haven't tested and which can change fast with the wavelength. The mean index rises by 0.0490 from 656 to 486 nm, for an Abbe number of 49.9, which doesn't count, since the crystal absorbs at or near those wavelengths.", "Sunlight (AM1.5G) offers 14.7 mA/cm² above the band gap of 1.99 eV, of which a film 500 nm thick on a mirror, with no reflection at its front, absorbs 14.4. With only the radiative loss of a perfect absorber with that gap, a film's efficiency would be 22.5%. That is as uncertain as the absorption near the edge.", "The shift exceeds the gap that it corrects, so the strength of the absorption near the edge is uncertain. Where that absorption is strong, the index is uncertain too, even at long wavelengths. In a magnet one shift for all transitions is crude, and those within an ion's own shell, which colour many such crystals, are missing.", "The remaining notes are on the crystal's structure and ground state.", "The crystal's relaxation moved far from the starting structure.", "Without a U, the gap in r²SCAN of a compound with moments on an open d shell can be several times too narrow."]}, "run_times": {"this_property": ["HSE06 single point with band energies (26 atoms, 36 k-points, bands at 9 k-points, spin-polarised): 7.0 min on 16 vCPUs (Intel Xeon).", "r²SCAN single point with independent-particle optics (26 atoms, 140 k-points, 70-point k-mesh for the optics, 237 bands, k·p interpolation between the k-points, spin-polarised): 5.8 min on 16 vCPUs (Intel Xeon).", "r²SCAN single point with independent-particle optics, with its SCF unconverged (26 atoms, 140 k-points, 1 k-point for the optics, 73 empty bands, spin-polarised): 17 min on 16 vCPUs (Intel Xeon).", "r²SCAN single point with independent-particle optics (26 atoms, 140 k-points, 1 k-point for the optics, 73 empty bands, spin-polarised): 3.0 min on 16 vCPUs (AMD EPYC).", "Together these used 8.8 vCPU-hours."]}}